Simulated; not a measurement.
{"formula": "C8H15FN6O4S", "space_group": "P-1", "property": "refractive index and optical absorption", "method": {"name": "r²SCAN+rVV10 by independent particles, moved to HSE06's gap, without excitons, local fields, phonons or spin–orbit coupling", "program": "dft", "known_error": "In our tests on three crystals of molecules or rare-gas atoms the refractive index was 6 to 9% too high, partly because their relaxed cells are denser than the measured ones."}, "notes": ["Local fields, which are strong in a molecule or a molecular ion, would lower the index most along its bonds, and can halve the birefringence, though they hardly changed a carbonate's.", "The onsets rest on HSE06's gap, which is too narrow in such crystals, and leave out excitons, which lower a real edge and so take back much of that error, or reverse it. In our two tests, that gap lay 0.3 and 0.4 eV above the measured edge of absorption.", "Coordinates of k are in the reciprocal axes of the conventional cell.", "The remaining notes are on the crystal's structure and ground state.", "In a crystal of molecules, the gap in r²SCAN+rVV10 was typically 35 to 45% narrower than by G₀W₀ in our tests."], "structure": {"cell": {"a": 8.345, "b": 8.386, "c": 10.493, "alpha": 111.85, "beta": 95.81, "gamma": 104.56}, "sites": [["C", "2i", 0.0543, 0.1395, 0.4148], ["C", "2i", 0.1688, 0.1912, 0.0719], ["C", "2i", 0.1936, 0.6296, 0.1992], ["C", "2i", 0.2478, 0.2741, 0.8874], ["C", "2i", 0.2801, 0.9207, 0.5759], ["C", "2i", 0.3254, 0.1792, 0.102], ["C", "2i", 0.4038, 0.5642, 0.3411], ["C", "2i", 0.4484, 0.2224, 0.0252], ["H", "2i", 0.0159, -0.0061, 0.3513], ["H", "2i", 0.0449, 0.4168, 0.7709], ["H", "2i", 0.0161, 0.2579, 0.9416], ["H", "2i", 0.0849, 0.1723, 0.527], ["H", "2i", 0.0971, 0.5188, 0.3265], ["H", "2i", 0.0702, 0.1667, 0.1287], ["H", "2i", 0.1623, 0.211, 0.3856], ["H", "2i", 0.2471, 0.888, 0.464], ["H", "2i", 0.2926, 0.0614, 0.6397], ["H", "2i", 0.313, 0.7476, 0.0045], ["H", "2i", 0.3502, 0.8116, 0.867], ["H", "2i", 0.3551, 0.3906, 0.6994], ["H", "2i", 0.3961, 0.8904, 0.6001], ["H", "2i", 0.3908, 0.4692, 0.566], ["H", "2i", 0.4418, 0.6662, 0.188], ["O", "2i", 0.1612, 0.8458, 0.7779], ["O", "2i", 0.1726, 0.6953, 0.1121], ["O", "2i", 0.2026, 0.3092, 0.7854], ["O", "2i", 0.3048, 0.5122, 0.4091], ["N", "2i", 0.0682, 0.5632, 0.2523], ["N", "2i", 0.1314, 0.2399, 0.9655], ["N", "2i", 0.3541, 0.6248, 0.2416], ["N", "2i", 0.4051, 0.2683, 0.9201], ["N", "2i", 0.3949, 0.78, 0.9452], ["N", "2i", 0.4346, 0.4321, 0.6415], ["S", "2i", 0.1159, 0.7777, 0.6198], ["F", "2i", 0.371, 0.1333, 0.2072]], "relaxed_in": "r²SCAN+rVV10", "starting_structure": "a measured one from the Crystallography Open Database"}, "values": {"refractive_index_at_long_wavelengths": 1.67, "electronic_permittivity": 2.8, "refractive_index_at_589_nm": 1.7, "refractive_index_at_589_nm_by_polarisation": {"at 42° from b": 1.48, "at 33° from c": 1.75, "at 34° from a": 1.85}, "birefringence_at_long_wavelengths": 0.336, "birefringence_at_589_nm": 0.371, "abbe_number": 31, "onset_of_direct_absorption_at_1_per_μm_eV": 4.61, "onset_above_band_gap_eV": 0.07, "onset_of_direct_absorption_at_10_per_μm_eV": 4.66, "direct_absorption_at_589_nm_per_μm": 0, "efficiency_of_an_ideal_solar_cell_0.5_μm_thick_by_direct_absorption_percent": 0.0}, "ground_state": {"method": "r²SCAN+rVV10", "program": "dft", "energy_above_hull_meV_per_atom": 152, "magnetic_order": "none"}, "notes_on_the_results": {"notes": ["Every transition is moved up by 0.97 eV, which makes the least direct gap 4.61 eV, as in HSE06. The band gap in HSE06 is 4.54 eV, and without phonons nothing is absorbed between the two.", "The transition across r²SCAN+rVV10's least direct gap, at the zone-boundary point k = (0.5, −0.5, 0), is forbidden or nearly so: its Kane energy 2|p|²/m is under 0.01 eV. The first transition at that point whose mean Kane energy is 1 eV or more lies 0.10 eV higher. But absorption is strong just above that gap, so the transition across the least direct gap doesn't describe the edge.", "Some polarisation reaches 1 per μm at 4.61 eV, and at 5.77 eV all of them do, a spread of 1.15 eV. The first polarisation lies at 8° from a and the last at 52° from b, 84° apart.", "Up to 12 eV, the mean ε₂, smoothed by 0.1 eV, has peaks of 1.7 at 4.8 eV, 3.0 at 6.8 eV and 1.7 at 9.2 eV.", "The remaining notes are on the crystal's structure and ground state.", "Its volume ends 7% smaller than in the measured structure from which it began. The calculation leaves out thermal and zero-point expansion."]}, "run_times": {"this_property": ["HSE06 single point with band energies (70 atoms, 12 k-points, bands at 7 k-points): 66 s on 32 vCPUs (Intel Xeon).", "r²SCAN+rVV10 single point with independent-particle optics (70 atoms, 36 k-points, 275 bands, k·p interpolation between the k-points): 55 s on 16 vCPUs (AMD EPYC).", "r²SCAN+rVV10 single point with independent-particle optics (70 atoms, 36 k-points, 1 k-point for the optics, 103 empty bands): 57 s on 16 vCPUs (Intel Xeon).", "Together these used 65 vCPU-minutes."]}}